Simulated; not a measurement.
{"material": "amorphous Si₄₀B₃₉Al₂₁ oxynitride with 19% N", "family": "silicate glasses and oxynitrides", "design": {"base": "Si", "second": "B", "second_percent": 39, "third": "Al", "third_percent": 21, "fourth": null, "fourth_percent": 0, "nitrogen": 19}, "nominal_atomic_percent": {"Al": 8.23, "B": 15.28, "N": 11.56, "O": 49.27, "Si": 15.67}, "method": "One cell of this glass, which learned potentials quenched from the melt and DFT then relaxed. One cell's values scatter about the glass's. Springs kept the hot anions from pairing. So fast a quench leaves more disorder than a real glass has, and the composition may really crystallise or unmix. VASP then calculated the cells in r²SCAN+rVV10 at one k-point, without spin. A cell counts as relaxed if no force is over 0.15 eV/Å. A learned potential proposes how the ions follow a strain or a field, and directions in which it slides are pinned. That can leave one cell's modulus a fifth too high. The moduli are Voigt's averages, an upper bound. Neighbours are counted within 1.32 times the cation's usual distance to its three nearest anions, and their means are over the cations. The mean bond length averages each kind of bond's median. The formation energy is from the elements' crystals and molecules, whose runs had their own cutoff and k-meshes, with no correction. The electrons' responses are plain r²SCAN's. The spectrum is of independent electrons on a finer mesh, with the empty bands raised by HSE06's shift. Tauc's line is fitted where α is 30,000 to 200,000 per cm, and no gap is given where it ends well below the cells' lowest transitions. The index is at 633 nm, from ε∞ in a finite field, with that spectrum's dispersion.", "check_against_measurements": {"summary": "Against measurements on dense films and bulk glasses of oxides and oxynitrides, this method's mean error, and its root-mean-square error in a change, were: density 1% low and 5% (45 cases); Young's modulus 18% low and 21% (29 cases); index 1% high and 3% (34 cases); dielectric constant κ 3% low and 37% (76 cases); Tauc gap 13% low and 23% (31 cases, and 1 with no value). Over amorphous materials of all sorts, they were 1% high and 2% for 50 bond lengths, and 1% high and 13% for 53 coordination numbers. No formation energy or thermal conductivity was compared.", "properties": {"density": {"bar": "met", "least_change_taken_as_resolved": "12%"}, "Young's modulus": {"bar": "missed, with an error in a change of 21% (23% among films), against a bar of 11% and 64% for predicting no change", "least_change_taken_as_resolved": "26%"}, "refractive index": {"bar": "missed, with an error in a change of 4.1% among films, against a bar of 3.5% and 19% for predicting no change", "least_change_taken_as_resolved": "7%"}, "dielectric constant κ": {"bar": "missed, with an error in a change of 37% (45% among films), against a bar of 15% and 90% for predicting no change", "least_change_taken_as_resolved": "57%"}, "Tauc gap": {"bar": "missed, with an error in a change of 23%, against a bar of 9% and 39% for predicting no change", "least_change_taken_as_resolved": "26%"}, "mean bond length": {"bar": "missed, with an error in a change of 2.7% among films, against a bar of 2% and 22% for predicting no change", "least_change_taken_as_resolved": "4%"}, "mean coordination number": {"bar": "missed, with an error in a change of 13% (15% among films), against a bar of 10% and 69% for predicting no change", "least_change_taken_as_resolved": "17%"}}}, "caution": "Some of these results are doubtful; see the notes after them.", "atoms_in_the_cell": {"Al": 8, "B": 15, "N": 11, "O": 50, "Si": 16}, "density_g_per_cm3": 2.335, "youngs_modulus_gpa": 85.071, "mean_coordination": 3.59, "mean_bond_length_angstrom": 1.6, "formation_energy_ev_per_atom": -2.457, "bulk_modulus_gpa": 57.036, "shear_modulus_gpa": 33.99, "failures": [], "structure_from_the_learned_potential": {"cubic_cell_side_angstrom": 10.847, "positions_angstrom": {"Al": [[5.311, 1.063, 0.587], [6.814, 2.961, 8.288], [10.416, 2.623, 1.703], [10.695, 1.868, 9.682], [0.942, 1.222, 3.402], [6.824, 10.345, 3.174], [10.425, 1.341, 7.142], [9.394, 5.3, 1.835]], "B": [[8.831, 8.163, 2.219], [5.928, 3.917, 0.484], [7.419, 3.179, 5.439], [8.149, 4.657, 10.295], [10.248, 9.962, 8.663], [3.257, 6.036, 6.736], [4.385, 8.505, 2.802], [9.414, 4.008, 8.099], [3.099, 7.088, 9.863], [4.879, 7.963, 7.466], [1.987, 10.144, 4.922], [9.955, 8.149, 7.026], [1.337, 8.795, 9.613], [9.883, 9.079, 0.069], [8.248, 0.525, 9.169]], "N": [[10.723, 9.181, 9.888], [8.943, 9.069, 1.028], [7.179, 2.32, 6.578], [4.424, 6.61, 7.417], [1.662, 1.496, 9.936], [9.693, 0.467, 8.703], [10.592, 7.255, 6.119], [10.739, 4.234, 2.442], [7.556, 0.553, 4.425], [5.5, 9.108, 3.488], [3.484, 5.678, 9.806]], "O": [[1.18, 0.871, 7.449], [2.425, 3.634, 0.501], [2.411, 6.615, 5.885], [8.567, 3.002, 4.67], [9.762, 2.309, 0.169], [3.985, 8.956, 1.555], [7.023, 8.248, 5.578], [8.62, 5.862, 4.88], [10.513, 9.336, 7.491], [6.823, 0.049, 1.47], [9.929, 1.401, 3.016], [2.66, 6.175, 1.371], [3.025, 0.03, 5.409], [6.626, 4.205, 5.027], [1.362, 10.484, 3.781], [4.825, 4.536, 1.035], [5.062, 10.495, 10.441], [6.356, 8.485, 0.441], [1.24, 7.244, 3.665], [7.91, 10.197, 9.841], [1.599, 9.052, 5.625], [3.694, 1.362, 1.114], [1.765, 7.526, 9.821], [6.083, 2.579, 0.431], [5.413, 0.32, 6.048], [2.387, 4.939, 3.574], [3.12, 4.754, 7.241], [4.061, 8.053, 9.953], [6.389, 6.457, 3.728], [6.133, 8.277, 8.008], [7.928, 8.704, 3.163], [9.418, 7.011, 2.276], [8.265, 4.055, 8.949], [0.25, 4.87, 5.098], [7.377, 1.511, 9.103], [6.882, 4.724, 10.757], [9.977, 0.997, 5.556], [5.409, 3.982, 8.522], [10.263, 2.914, 8.165], [7.638, 10.347, 7.013], [7.9, 4.698, 2.566], [1.157, 1.682, 1.688], [9.503, 4.967, 7.187], [8.685, 7.918, 7.521], [9.212, 5.154, 0.059], [2.074, 9.775, 9.097], [1.294, 2.657, 4.244], [4.147, 8.98, 6.909], [3.775, 7.409, 3.367], [3.67, 0.56, 7.978]], "Si": [[4.29, 5.129, 8.371], [6.962, 0.687, 6.058], [2.191, 0.532, 8.644], [7.414, 5.211, 3.983], [2.514, 6.439, 2.982], [6.612, 7.982, 4.072], [4.801, 9.012, 0.15], [1.242, 7.539, 5.283], [7.355, 8.732, 7.072], [2.341, 2.01, 0.579], [9.928, 5.694, 5.784], [4.048, 10.577, 6.621], [7.393, 9.714, 0.426], [9.007, 1.464, 4.367], [0.938, 4.163, 3.785], [3.35, 4.955, 0.509]]}}, "structure_relaxed_by_dft": {"cubic_cell_side_angstrom": 10.821, "positions_angstrom": {"Al": [[5.34, 1.067, 0.551], [6.784, 2.925, 8.285], [10.395, 2.61, 1.69], [10.667, 1.889, 9.647], [0.951, 1.208, 3.382], [6.809, 10.327, 3.168], [10.414, 1.351, 7.107], [9.365, 5.285, 1.825]], "B": [[8.796, 8.144, 2.225], [5.919, 3.946, 0.507], [7.414, 3.165, 5.435], [8.119, 4.666, 10.261], [10.222, 9.948, 8.646], [3.252, 6.006, 6.708], [4.363, 8.518, 2.788], [9.36, 4.003, 8.058], [3.082, 7.07, 9.827], [4.859, 7.937, 7.479], [2.003, 10.117, 4.907], [9.922, 8.117, 7.02], [1.328, 8.797, 9.603], [9.84, 9.071, 0.076], [8.245, 0.512, 9.139]], "N": [[10.699, 9.189, 9.881], [8.916, 9.062, 1.06], [7.195, 2.304, 6.576], [4.418, 6.578, 7.403], [1.659, 1.524, 9.896], [9.675, 0.487, 8.675], [10.554, 7.23, 6.104], [10.716, 4.224, 2.425], [7.555, 0.549, 4.419], [5.472, 9.106, 3.484], [3.465, 5.657, 9.783]], "O": [[1.184, 0.861, 7.422], [2.43, 3.626, 0.529], [2.406, 6.607, 5.868], [8.565, 2.991, 4.661], [9.727, 2.313, 0.161], [3.983, 8.959, 1.526], [6.963, 8.21, 5.588], [8.582, 5.869, 4.836], [10.472, 9.298, 7.489], [6.816, 0.053, 1.459], [9.917, 1.384, 2.99], [2.633, 6.175, 1.371], [3.041, 0.023, 5.407], [6.615, 4.191, 5.019], [1.419, 10.452, 3.738], [4.814, 4.563, 1.062], [5.133, 10.458, 10.377], [6.355, 8.435, 0.44], [1.204, 7.236, 3.657], [7.951, 10.136, 9.815], [1.569, 9.044, 5.619], [3.707, 1.324, 1.047], [1.754, 7.516, 9.787], [6.086, 2.602, 0.468], [5.432, 0.286, 6.051], [2.375, 4.942, 3.579], [3.117, 4.713, 7.206], [4.06, 8.024, 9.918], [6.344, 6.444, 3.696], [6.11, 8.261, 8.026], [7.891, 8.684, 3.178], [9.382, 6.987, 2.272], [8.218, 4.036, 8.927], [0.23, 4.842, 5.092], [7.33, 1.469, 9.098], [6.852, 4.761, 10.729], [9.988, 0.971, 5.522], [5.38, 3.935, 8.522], [10.23, 2.925, 8.121], [7.649, 10.298, 7.008], [7.863, 4.669, 2.543], [1.168, 1.676, 1.678], [9.411, 4.966, 7.149], [8.655, 7.866, 7.519], [9.193, 5.149, 0.044], [2.08, 9.773, 9.089], [1.293, 2.643, 4.231], [4.123, 8.958, 6.934], [3.729, 7.435, 3.356], [3.686, 0.586, 7.974]], "Si": [[4.272, 5.097, 8.354], [6.976, 0.669, 6.055], [2.195, 0.547, 8.623], [7.374, 5.201, 3.957], [2.488, 6.441, 2.98], [6.569, 7.966, 4.071], [4.81, 8.984, 0.127], [1.23, 7.525, 5.28], [7.331, 8.688, 7.077], [2.347, 2.003, 0.565], [9.879, 5.684, 5.756], [4.055, 10.552, 6.629], [7.384, 9.678, 0.42], [9.004, 1.452, 4.349], [0.93, 4.15, 3.776], [3.336, 4.957, 0.518]]}}, "notes_on_the_results": {"known_limit": "Over the 6 cells of amorphous Si₄₀B₃₉Al₂₁ oxynitride with 19% N, 8 of the 92 B atoms have only two neighbours. The learned potential's fast quench often leaves such atoms, so boron's coordination here, and the properties that depend on it, needn't be a real glass's."}, "run_times": ["melt and quench on the learned potential PET-MAD-S 1.6 (with VASP's single points, to correct its pressure), 6 runs (97 to 102 atoms): 5,356 to 5,722 s each on 4 vCPUs (AMD EPYC).", "r²SCAN+rVV10 relaxation in VASP, 6 runs (97 to 102 atoms): 236 to 375 s each on 16 vCPUs (AMD EPYC, Intel Xeon).", "r²SCAN response to a field in VASP, 4 runs (97 to 102 atoms): 510 to 1,315 s each on 16 vCPUs (AMD EPYC, Intel Xeon).", "r²SCAN+rVV10 force constants in VASP, 4 runs (97 to 102 atoms): 432 to 638 s each on 16 vCPUs (AMD EPYC, Intel Xeon).", "r²SCAN+rVV10 elastic constants in VASP, 5 runs (97 to 102 atoms): 556 to 844 s each on 16 vCPUs (AMD EPYC, Intel Xeon).", "HSE06 levels in VASP, 4 runs (97 to 102 atoms): 74 to 162 s each on 16 vCPUs (AMD EPYC, Intel Xeon).", "r²SCAN optical spectrum in VASP, 4 runs (97 to 102 atoms): 432 to 565 s each on 16 vCPUs (AMD EPYC).", "r²SCAN+rVV10 elastic constants in VASP, with no result: 592 s on 16 vCPUs (AMD EPYC)."]}